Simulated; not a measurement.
{"formula": "C12H10MgO5S", "space_group": "C2/c", "property": "point defect", "of": {"defect": "C vacancy", "site": ["C", "8f", 0.2024, 0.1124, 0.9011]}, "method": {"name": "r²SCAN+rVV10 supercell at one k-point, searched from several starting structures in PBEsol, corrected for its size, and set against HSE06's band edges", "program": "VASP 6.6.1, with our DFT code for the band edges and the permittivity, and pydefect 0.10.1 for the correction"}, "notes": ["Only the nearest neighbours are listed, so longer bonds may be left out.", "The remaining notes are on the crystal's structure and ground state.", "The gap in r²SCAN+rVV10 is typically 20 to 30% too narrow, by our tests."], "caution": "Some of these results are doubtful; see the notes after them.", "values": {"stable_charges": null, "transition_levels": null, "formation_energy_with_fermi_level_at_valence_band_top_eV": null, "formation_energy_with_fermi_level_in_mid_gap_eV": null}, "structure": {"cell": {"a": 12.557, "b": 18.567, "c": 5.943, "beta": 113.77}, "sites": [["Mg", "4e", 0, 0.0246, 0.25], ["H", "8f", 0.0173, 0.1642, 0.1398], ["H", "8f", 0.0685, 0.3651, 0.4327], ["H", "8f", 0.1364, 0.1075, 0.7157], ["H", "8f", 0.1946, 0.3123, 0.1996], ["H", "8f", 0.2361, 0.4464, 0.5176], ["C", "8f", 0.1206, 0.335, 0.8118], ["C", "8f", 0.1325, 0.3721, 0.6192], ["C", "8f", 0.1893, 0.0739, 0.0919], ["C", "8f", 0.2024, 0.1124, 0.9011], ["C", "8f", 0.2033, 0.3427, 0.0522], ["C", "8f", 0.2264, 0.4174, 0.6665], ["O", "4e", 0, 0.1319, 0.25], ["O", "8f", 0.0213, 0.2396, 0.9747], ["O", "8f", 0.0985, 0.0308, 0.0469], ["S", "4e", 0, 0.721, 0.25]], "relaxed_in": "r²SCAN+rVV10", "starting_structure": "a measured one from the Crystallography Open Database"}, "ground_state": {"method": "r²SCAN+rVV10", "program": "our DFT code", "energy_above_hull_meV_per_atom": 212, "magnetic_order": "none"}, "notes_on_the_results": {"notes": ["Charges from +2 to −2 were calculated, in a supercell of 116 atoms whose images lie 11.4 Å apart. There, at one mean-value k-point, away from Γ, VASP relaxed twelve defect structures with PBEsol, and then, with r²SCAN+rVV10, the best at each charge that the defect held. A relaxation stops, often at its first step in the second functional, once it is predicted to gain under 4 meV more in the first or 8 meV in the second, and that gain is counted. One that runs out of steps may have up to 50 meV left. The size correction (after Kumagai and Oba) uses a static permittivity of 3.4 to 4.6 by axis. Of two sites it is on the one that is lowest at a charge of 0, by 0.43 eV in PBEsol. Its other charges were started only there, and on another site its levels may differ. Of the six sites that C has, only three were calculated.", "The band edges are HSE06's, by our DFT code, 4.2 eV apart. Aligned by the mean electrostatic potential, HSE06's valence-band top lies 0.39 eV below r²SCAN+rVV10's, and its conduction-band bottom 0.34 eV above r²SCAN+rVV10's, whose gap is 3.45 eV with the supercell's settings. Unless it is said below, a deep level stays put while those edges move, so its depth changes by that edge's shift.", "The defect's levels aren't settled, since at a charge of −2 the whole cell rearranged. Started from the same rearrangement, the perfect supercell gains nothing that matters in PBEsol, so the rearrangement is the defect's own, and reaches too far for this cell.", "The study goes on without counting those runs of the defect, so none of the numbers below is settled. That leaves no calculated state at a charge of −2, though one there may be stable. It may lie far lower, so any formation energy below may be far too high, and any charge beyond those that were calculated is a guess. As the Fermi level rises through the gap, the defect's charge goes from +1 to 0. (+1/0) lies 0.29 eV above the valence-band top and 3.89 eV below the conduction-band bottom.", "At a charge of 0, one H atom nearby moves 2.0 Å, into the empty site, and then has 1 C at 1.10 Å, while one other H atom moves 1.7 Å towards the site, and 3 atoms have between them formed 1 C–H bond of 1.10 Å and 1 C–C bond of 1.52 Å. At a charge of +1, with one unpaired electron and 53% of the atoms' spin on two C, one H atom nearby moves 1.9 Å, into the empty site, and then has 1 C at 1.10 Å, while one other H atom moves 1.7 Å towards the site, and 3 atoms have between them formed 1 C–H bond of 1.10 Å and 1 C–C bond of 1.52 Å.", "Formation energy, not settled: 0.80 eV with the Fermi level in mid-gap (0.51 eV at the valence-band top and 0.80 eV at the conduction-band bottom), with a chemical potential, counted from the element at 0 K, of 0.00 eV for C, in equilibrium with elemental C and solid CH₄ from the Materials Project. By these energies the crystal can't form from H₂ and O₂ at 1000 K and 1 bar (−0.71 eV for H and −1.10 eV for O), so, of the growths that its competing phases allow, the one that needs the least of those gases is taken, whether or not it is the best. These energies put the crystal 212 meV per atom above its competing phases of other formulas, so it is taken as level with them, which narrows the chemical potentials' range or fixes them.", "At a charge of +1 the defect can capture an electron from the conduction-band bottom, which frees 3.89 eV. Its luminescence isn't settled, since its levels aren't, so these numbers are only for information. The atoms then move, by 1.2 amu^½ Å in mass-weighted distance, and give 0.53 eV to phonons, so the emission peaks at 3.35 eV. Of that relaxation, 0.17 eV is the correction for the cell's size, mostly for the ions' polarisation beyond it. The motion and its forces are only those within the cell. By the forces that set off that motion, the phonons' mean energy is 119 meV, and so the Huang–Rhys factor is 4.5. That makes the band 0.59 eV wide at half its height in the cold, and 0.60 eV at 300 K. The two states' parabolas cross 5.3 eV up, which is the classical barrier to capture without light. Any error in HSE06's gap passes into these energies.", "At a charge of −2 at least one starting structure didn't settle, or rearranged the whole cell, and is left out. It didn't settle on every site, so a lower one may have been missed.", "These further numbers aren't settled. A state at a charge of −2 isn't counted, since the whole cell rearranged. If it is counted, then by r²SCAN+rVV10's own states, at +2, +1, 0, −1 and −2, the uncounted state at a charge of −2 misses being stable by 0.62 eV."], "on_the_method": {"known_error": "This sort of defect wasn't checked systematically, but donors' levels deeper than 0.1 eV were 0.4 eV from measured ones on average, and anion vacancies' 0.6 eV; formation energies were 0.5 eV off for Schottky and Frenkel pairs, nearly all in halides, and a like calculation of neutral oxygen vacancies was 0.8 eV off."}}, "run_times": {"this_property": ["Our DFT code, r²SCAN single point, 2 runs (58 atoms): 7 s (16 k-points) and 17 s (72 k-points) on 16 vCPUs (AMD EPYC).", "Our DFT code, r²SCAN single point with band energies, 3 runs (58 atoms, 16 k-points): from 14 s (bands at 25 k-points) to 50 s (bands at 64 k-points) on 16 vCPUs, summing to 91 s.", "Our DFT code, HSE06 single point with band energies (58 atoms, 10 k-points, bands at 6 k-points): 4.1 min on 16 vCPUs (AMD EPYC).", "Our DFT code, r²SCAN single point with band energies (58 atoms, 45 k-points, bands at 4 k-points): 13 s on 16 vCPUs (AMD EPYC).", "Our DFT code, r²SCAN DFPT Γ-point phonons, permittivity and Born charges with their ground state (58 atoms, 16 k-points, further k-points of its own for the field's response): 2.2 min on 16 vCPUs (AMD EPYC).", "pydefect, finite-size charge corrections, 14 runs: 2 to 3 s each on 4 vCPUs, summing to 30 s.", "Its runs, timed or not, include those on the perfect crystal, and any on an element, but not those behind its hull of competing phases."]}}